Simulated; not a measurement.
{"formula": "Fe2TiSi", "space_group": "Fm-3m", "property": "infrared spectrum", "method": {"name": "r²SCAN, from the harmonic vibrations at Γ and the Born charges", "program": "dft", "known_error": "In our tests of r²SCAN on 200 measured infrared and Raman lines of 41 crystals, half of the frequencies were within 1.6% and nine in ten within 7%, soft ones worst, but no intensity was compared with a measurement."}, "notes": ["By symmetry, the optical modes are T2g, seen in Raman spectra alone; and 2T1u, seen in infrared spectra alone.", "The lines are at their harmonic, transverse frequencies. Stability away from Γ wasn't calculated. Intensities are areas, averaged over directions and for a mole of the formula as it's written. A relative one has the largest as 100, and is null where symmetry forbids the line. Only the main shares of the kinetic energy are given. A line with no motion named may still stretch bonds.", "The remaining notes are on the crystal's structure and ground state.", "In an intermetallic compound, boride, carbide or silicide of a transition metal, the gap in r²SCAN can be too wide as well as too narrow."], "values": {"infrared_active_lines": 2, "strongest_line_cm-1": 314, "its_intensity_km_per_mol": 5565, "total_intensity_km_per_mol": 6392, "highest_polar_longitudinal_frequency_cm-1": 443, "lines": [{"frequency_cm-1": 314, "symmetry": "T1u", "relative_intensity": 100, "raman_active": false, "kinetic_energy": "Ti 57%, Fe 37%"}, {"frequency_cm-1": 329, "symmetry": "T2g", "relative_intensity": null, "raman_active": true, "kinetic_energy": "Fe 100%"}, {"frequency_cm-1": 354, "symmetry": "T1u", "relative_intensity": 15, "raman_active": false, "kinetic_energy": "Si 80%, Ti 17%", "motion": "stretches Fe–Si"}]}, "structure": {"cell": {"a": 5.644}, "sites": [["Fe", "8c", 0.25, 0.25, 0.25], ["Ti", "4a", 0, 0, 0], ["Si", "4b", 0.5, 0.5, 0.5]], "relaxed_in": "r²SCAN", "starting_structure": "a calculated one from the Materials Cloud three-dimensional crystals database, as copied in the data set Massive Atomic Diversity"}, "ground_state": {"method": "r²SCAN", "program": "dft", "energy_above_hull_meV_per_atom": 0, "magnetic_order": "none"}, "notes_on_the_results": {"notes": ["The Born charges, as means over directions and each element's atoms, are −4.95 for Fe, 5.69 for Ti and 4.21 for Si. A flat surface's strongest phonon polariton, at which the permittivity is −1, lies at 440 cm⁻¹."]}, "run_times": {"this_property": ["r²SCAN DFPT Γ-point phonons, permittivity and Born charges with their ground state (4 atoms, 8×8×8 k-mesh, 8×8×8 k-mesh for the density and further k-points of its own for the field's response): 17 s on 4 vCPUs (AMD EPYC)."]}}